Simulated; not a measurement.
{"series": "Core levels after a step on β-Si₃N₄(0001) with 6.0 NH₂ and 6.0 NH per nm²: first HfL₄ binds at N–H and loses L as HL; and in this step N₂H₄ replaces the grafted group's L with NHNH₂, releasing HL", "what_changes": "the ligand L", "about": "These values are gathered from the members' own records, and the series may have further members that aren't given here. A pair of members is compared in the methods that have both. The methods disagree on it if two put it in opposite orders, each by more than any stated margin, and it's otherwise too close to tell if one is within that margin. Signs are counted likewise. A percentage is null where the mean size is within the margin. Agreement between methods doesn't show that they're right.", "quantities": [{"quantity": "Hf 4f7/2 binding energy from the clean face's vacuum level, in eV", "methods_and_checks": ["Plane-wave PAW DFT in VASP 6.6.1, as the difference of total energies with and without a core hole, corrected on a surface for the hole's periodic images. Each functional takes the same structure, which r²SCAN+rVV10 in our DFT code relaxed, mostly from a learned potential's proposal. Each element's binding energies are tied to one measured line, so the functionals' agreement on their size shows little, and it's their changes between members that test them. The runs have a frozen core, and on our test molecules r²SCAN's 2p shifts of Al, Si, P and S were on average 6 to 7% larger than all-electron PySCF's, by up to 0.6 eV, and some metals' were off by as large a share or more. A small shift whose initial- and final-state parts nearly cancel can be off by a larger one. A member with unlike atoms of an element gives the sort that its note names. Unless the quantity names an element, that atom can be of another element from one member to the next, as the one that binds comes first. Outside metals each face has its own zero, its vacuum level, so a change of binding energy between faces includes that of their potentials, and spectra wouldn't show it as it stands. Members can differ in their site and coverage, and their own records have the known errors."], "members": [{"member": "Cl", "note": "4f7/2 of Hf in Cl2H3HfN2, bonded to 2 N and 2 Cl, and to 4 N of the surface; its sort is unchecked against measurements", "r²SCAN": 19.99, "HSE06": 19.96, "PBEsol": 19.61}, {"member": "NEtMe", "note": "4f7/2 of Hf in C6H19HfN4, bonded to 3 N, and to 2 N of the surface; its sort is unchecked against measurements", "r²SCAN": 19.17, "HSE06": 19.14, "PBEsol": 18.85}, {"member": "NMe₂", "note": "4f7/2 of Hf in C4H15HfN4, bonded to 3 N, and to 2 N of the surface; its sort is unchecked against measurements", "r²SCAN": 19.08, "HSE06": 19.04, "PBEsol": 18.76}], "agreement": {"margin": 0.1, "all methods": {"on_each_member's_sign": {"agree": 3, "disagree": 0}, "on_each_pair's_order": {"agree": 2, "disagree": 0, "too_close_to_tell": 1}}, "HSE06 against r²SCAN": {"on_each_member's_sign": {"agree": 3, "disagree": 0}, "on_each_pair's_order": {"agree": 2, "disagree": 0, "too_close_to_tell": 1}, "mean_difference": -0.0333, "mean_absolute_difference_as_percent_of_the_mean_size": 0.2, "mean_absolute_difference_in_changes_between_members_as_percent_of_their_mean_size": 1.1}, "PBEsol against r²SCAN": {"on_each_member's_sign": {"agree": 3, "disagree": 0}, "on_each_pair's_order": {"agree": 2, "disagree": 0, "too_close_to_tell": 1}, "mean_difference": -0.34, "mean_absolute_difference_as_percent_of_the_mean_size": 1.8, "mean_absolute_difference_in_changes_between_members_as_percent_of_their_mean_size": 6.6}}}, {"quantity": "N 1s binding energy from the clean face's vacuum level, in eV", "methods_and_checks": ["Plane-wave PAW DFT in VASP 6.6.1, as the difference of total energies with and without a core hole, corrected on a surface for the hole's periodic images. Each functional takes the same structure, which r²SCAN+rVV10 in our DFT code relaxed, mostly from a learned potential's proposal. Each element's binding energies are tied to one measured line, so the functionals' agreement on their size shows little, and it's their changes between members that test them. The runs have a frozen core, and on our test molecules r²SCAN's 2p shifts of Al, Si, P and S were on average 6 to 7% larger than all-electron PySCF's, by up to 0.6 eV, and some metals' were off by as large a share or more. A small shift whose initial- and final-state parts nearly cancel can be off by a larger one. A member with unlike atoms of an element gives the sort that its note names. Unless the quantity names an element, that atom can be of another element from one member to the next, as the one that binds comes first. Outside metals each face has its own zero, its vacuum level, so a change of binding energy between faces includes that of their potentials, and spectra wouldn't show it as it stands. Members can differ in their site and coverage, and their own records have the known errors."], "members": [{"member": "Cl", "note": "1s of N in Cl2H3HfN2, bonded to H, N and Hf; its sort is unchecked against measurements", "r²SCAN": 402.2, "HSE06": 402.24, "PBEsol": 402.33}, {"member": "NEtMe", "note": "1s of N in C6H19HfN4, bonded to 2 H and N; its sort is unchecked against measurements", "r²SCAN": 403.84, "HSE06": 403.87, "PBEsol": 403.86}, {"member": "NMe₂", "note": "1s of N in C4H15HfN4, bonded to 2 H and N; its sort is unchecked against measurements", "r²SCAN": 403.78, "HSE06": 403.81, "PBEsol": 403.8}], "agreement": {"margin": 0.1, "all methods": {"on_each_member's_sign": {"agree": 3, "disagree": 0}, "on_each_pair's_order": {"agree": 2, "disagree": 0, "too_close_to_tell": 1}}, "HSE06 against r²SCAN": {"on_each_member's_sign": {"agree": 3, "disagree": 0}, "on_each_pair's_order": {"agree": 2, "disagree": 0, "too_close_to_tell": 1}, "mean_difference": 0.0333, "mean_absolute_difference_as_percent_of_the_mean_size": 0.0, "mean_absolute_difference_in_changes_between_members_as_percent_of_their_mean_size": 0.6}, "PBEsol against r²SCAN": {"on_each_member's_sign": {"agree": 3, "disagree": 0}, "on_each_pair's_order": {"agree": 2, "disagree": 0, "too_close_to_tell": 1}, "mean_difference": 0.0567, "mean_absolute_difference_as_percent_of_the_mean_size": 0.0, "mean_absolute_difference_in_changes_between_members_as_percent_of_their_mean_size": 6.7}}}, {"quantity": "shift from the substrate's own line, of a surface atom that the species has changed, in eV", "methods_and_checks": ["Plane-wave PAW DFT in VASP 6.6.1, as the difference of total energies with and without a core hole, corrected on a surface for the hole's periodic images. Each functional takes the same structure, which r²SCAN+rVV10 in our DFT code relaxed, mostly from a learned potential's proposal. Each element's binding energies are tied to one measured line, so the functionals' agreement on their size shows little, and it's their changes between members that test them. The runs have a frozen core, and on our test molecules r²SCAN's 2p shifts of Al, Si, P and S were on average 6 to 7% larger than all-electron PySCF's, by up to 0.6 eV, and some metals' were off by as large a share or more. A small shift whose initial- and final-state parts nearly cancel can be off by a larger one. A member with unlike atoms of an element gives the sort that its note names. Unless the quantity names an element, that atom can be of another element from one member to the next, as the one that binds comes first. Outside metals each face has its own zero, its vacuum level, so a change of binding energy between faces includes that of their potentials, and spectra wouldn't show it as it stands. Members can differ in their site and coverage, and their own records have the known errors."], "members": [{"member": "Cl", "note": "1s of surface N bonded to 2 Si, and to Hf of the species; its sort is unchecked against measurements", "r²SCAN": -0.63, "HSE06": -0.62, "PBEsol": -0.57}, {"member": "NEtMe", "note": "1s of surface N bonded to H and Si, and to Hf of the species; its sort is unchecked against measurements", "r²SCAN": -0.1, "HSE06": -0.09, "PBEsol": -0.1}, {"member": "NMe₂", "note": "1s of surface N bonded to H and Si, and to Hf of the species; its sort is unchecked against measurements", "r²SCAN": -0.12, "HSE06": -0.1, "PBEsol": -0.11}], "agreement": {"margin": 0.1, "all methods": {"on_each_member's_sign": {"agree": 1, "disagree": 0, "too_close_to_tell": 2}, "on_each_pair's_order": {"agree": 2, "disagree": 0, "too_close_to_tell": 1}}, "HSE06 against r²SCAN": {"on_each_member's_sign": {"agree": 1, "disagree": 0, "too_close_to_tell": 2}, "on_each_pair's_order": {"agree": 2, "disagree": 0, "too_close_to_tell": 1}, "mean_difference": 0.0133, "mean_absolute_difference_as_percent_of_the_mean_size": 4.7, "mean_absolute_difference_in_changes_between_members_as_percent_of_their_mean_size": 1.9}, "PBEsol against r²SCAN": {"on_each_member's_sign": {"agree": 2, "disagree": 0, "too_close_to_tell": 1}, "on_each_pair's_order": {"agree": 2, "disagree": 0, "too_close_to_tell": 1}, "mean_difference": 0.0233, "mean_absolute_difference_as_percent_of_the_mean_size": 8.2, "mean_absolute_difference_in_changes_between_members_as_percent_of_their_mean_size": 11.3}}}, {"quantity": "C 1s binding energy from the clean face's vacuum level, in eV", "methods_and_checks": ["Plane-wave PAW DFT in VASP 6.6.1, as the difference of total energies with and without a core hole, corrected on a surface for the hole's periodic images. Each functional takes the same structure, which r²SCAN+rVV10 in our DFT code relaxed, mostly from a learned potential's proposal. Each element's binding energies are tied to one measured line, so the functionals' agreement on their size shows little, and it's their changes between members that test them. The runs have a frozen core, and on our test molecules r²SCAN's 2p shifts of Al, Si, P and S were on average 6 to 7% larger than all-electron PySCF's, by up to 0.6 eV, and some metals' were off by as large a share or more. A small shift whose initial- and final-state parts nearly cancel can be off by a larger one. A member with unlike atoms of an element gives the sort that its note names. Unless the quantity names an element, that atom can be of another element from one member to the next, as the one that binds comes first. Outside metals each face has its own zero, its vacuum level, so a change of binding energy between faces includes that of their potentials, and spectra wouldn't show it as it stands. Members can differ in their site and coverage, and their own records have the known errors."], "members": [{"member": "NEtMe", "note": "1s of C in C6H19HfN4, bonded to 2 H, N and C; its sort is unchecked against measurements", "r²SCAN": 289.36, "HSE06": 289.38, "PBEsol": 289.39}, {"member": "NMe₂", "note": "1s of C in C4H15HfN4, bonded to 3 H and N; its sort is unchecked against measurements", "r²SCAN": 289.23, "HSE06": 289.23, "PBEsol": 289.22}], "agreement": {"margin": 0.1, "all methods": {"on_each_member's_sign": {"agree": 2, "disagree": 0}, "on_each_pair's_order": {"agree": 1, "disagree": 0}}, "HSE06 against r²SCAN": {"on_each_member's_sign": {"agree": 2, "disagree": 0}, "on_each_pair's_order": {"agree": 1, "disagree": 0}, "mean_difference": 0.01, "mean_absolute_difference_as_percent_of_the_mean_size": 0.0, "mean_absolute_difference_in_changes_between_members_as_percent_of_their_mean_size": 15.4}, "PBEsol against r²SCAN": {"on_each_member's_sign": {"agree": 2, "disagree": 0}, "on_each_pair's_order": {"agree": 1, "disagree": 0}, "mean_difference": 0.01, "mean_absolute_difference_as_percent_of_the_mean_size": 0.0, "mean_absolute_difference_in_changes_between_members_as_percent_of_their_mean_size": 30.8}}}]}